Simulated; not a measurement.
{"formula": "CrZrF6", "space_group": "I4/mmm", "property": "electronic permittivity and Born charges", "method": {"name": "HSE06 perturbation theory, with the ions held, on the structure from r²SCAN+U (U = 1 eV on Cr), in its magnetic order and averaged over that order's domains", "program": "dft", "known_error": "In our tests of HSE06 on 15 magnetic insulators, beside four in which it gave no value or didn't finish, the electronic permittivity was typically 6% from the measured one, and no crystal's mean error was much over 10%, except in two compounds of Eu, whose values were 20 and 51% too high."}, "notes": ["The indices and the reflectance, at normal incidence, hold well below the gap and above the vibrations, and the polarisability is by Clausius and Mossotti's relation. A single permittivity is a mean over directions, and the single index and the reflectance follow from the mean electronic permittivity. The principal indices are listed lowest first, and the birefringence is their spread.", "Tensors have x along a and y in the plane of a and b, and a Born tensor is that of the atom at its site's listed position, with a row for each direction of the field. An element's sites are numbered in the structure's order.", "The structure's stability wasn't tested in HSE06.", "The remaining notes are on the crystal's structure and ground state.", "In our tests on five chlorides and bromides, the gap in r²SCAN with a U was up to 1.5 eV too narrow. We have tested no fluoride, whose gap may be several eV too narrow.", "r²SCAN+U can choose the wrong magnetic order, or give one to a crystal that really has none.", "With a U, an order of the d orbitals can distort a crystal far more than it really does."], "caution": "The crystal's structure or ground state is in some doubt; see the notes after the results.", "values": {"electronic_permittivity": 2.05, "refractive_index": 1.43, "principal_refractive_indices": [1.43, 1.43, 1.433], "birefringence": 0.003, "reflectance_below_the_gap": 0.031, "electronic_polarisability_Å3_per_formula_unit": 8.63, "electronic_permittivity_tensor": [[2.04, 0, 0], [0, 2.04, 0], [0, 0, 2.05]], "born_charges_e": [{"site": "Cr", "mean": 2.45, "tensor": [[2.55, 0, 0], [0, 2.55, 0], [0, 0, 2.24]]}, {"site": "Zr", "mean": 4.74, "tensor": [[4.73, 0, 0], [0, 4.73, 0], [0, 0, 4.76]]}, {"site": "F1", "mean": -1.21, "tensor": [[-0.63, 0, 0], [0, -0.63, 0], [0, 0, -2.36]]}, {"site": "F2", "mean": -1.19, "tensor": [[-1.5, -0.92, 0], [-0.92, -1.5, 0], [0, 0, -0.57]]}]}, "structure": {"cell": {"a": 5.701, "c": 8.592}, "sites": [["Cr", "2a", 0, 0, 0], ["Zr", "2b", 0, 0, 0.5], ["F", "4e", 0, 0, 0.2689], ["F", "8h", 0.2484, 0.2484, 0]], "relaxed_in": "r²SCAN+U (U = 1 eV on Cr)", "starting_structure": "a calculated one from the Materials Project"}, "ground_state": {"method": "r²SCAN+U", "program": "dft", "energy_above_hull_meV_per_atom": 37, "magnetic_order": "antiferromagnetic"}, "notes_on_the_results": {"notes": ["The remaining notes are on the crystal's structure and ground state.", "The crystal's relaxation began in space group Fm-3m with 8 atoms in the primitive cell, and didn't keep that symmetry.", "The lowest calculated mixture of competing phases rests on the fitted energy of Cr, with which that metal's compounds are usually off by 0.1 eV for each of its atoms, and seldom by over 0.3. Alloys and other metal-rich compounds of Cr are left out in r²SCAN+U, and one of them might lower the mixture."]}, "run_times": {"this_property": ["HSE06 single point (16 atoms, 16 k-points, spin-polarised): 86 s on 16 vCPUs (AMD EPYC).", "HSE06 DFPT permittivity and Born charges with their ground state (16 atoms, 16 k-points, spin-polarised): 7.8 min on 32 vCPUs (AMD EPYC).", "Together these used 4.6 vCPU-hours."]}}